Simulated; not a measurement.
{"material": "amorphous SiO₂/largely crystalline HfO₂ with an oxide layer of 75% P and 25% Pr", "family": "dipole layers between amorphous silica and largely crystalline hafnia", "design": {"dopant": "P", "codopant": "Pr", "share": 25}, "added_cations_1e14_per_cm2": {"P": 5.44, "Pr": 1.81}, "method": "Learned potentials made this structure. NEP89 quenched the two films, and PET-MAD relaxed them, and then, with every mass set to 25 u, melted the middle of the stack at 5000 K, held it at 3200 K for 4.5 ps, cooled it to 1400 K in 9 ps and then to 100 K, and relaxed it. r²SCAN in our DFT code at 500 eV (PAW, Γ point, dipole correction) then relaxed it for up to 12 steps, towards 0.12 eV/Å. Atoms tagged 0 stayed where the potentials put them, and those tagged 2 moved as one body. The undoped stacks' and crystalline oxides' values were calculated beforehand in our DFT code, with the same PAW files. A threshold shift is the vacuum step of a blank, which is the same stack with a layer of HfO₂, less this stack's. The learned potential is poor for open 4f shells, so it melted La in place of Pr, and only the DFT relaxation tells the two apart. There Pr is trivalent, with its 4f electrons held in the core, so their levels are left out of the gap. In trials with P alone, no chain of bonds joined the silica to the hafnia in 3 of 16 cells. The shift of such a cell is that of two separate faces with the oxide between them, and not of a bonded gate stack.", "check_against_measurements": "This method missed its check: for six elements, differences between mean shifts were 0.32 V off, where 0.25 was allowed and predicting no change gives 0.44. That supports a large change's direction, and not its size. The other quantities are unchecked. No measured shift was compared for P. No measured shift was compared for Pr.", "limits": "There is no silicon channel, gate metal or fixed charge, and the layer was put at the interface by hand. The potentials have no explicit long-range electrostatics. PET-MAD's energies favour large dipoles more than r²SCAN's do, so it probably exaggerates differences between layers. The slab's free faces can set its gap. The melt's height is fixed by an assumed volume for each oxide, which the added thickness mostly repeats.", "note": "This is one small glass. Its step scatters from glass to glass by 0.6 to 1.2 V, depending on the layer, so only the mean of many is a prediction. A state's shares are as our DFT code divides it among the atoms, and another division would give other shares.", "caution": "Some of these results are doubtful; see the notes after them.", "zero_of_the_shifts": "The blank only adds HfO₂ to HfO₂, which should shift nothing, yet its vacuum step lies 0.26 ± 0.05 V from that of the stack with no layer, for an unknown cause. So the zero of these shifts is unsure by about that much, and those from the blank were mostly more negative than the measured ones.", "threshold_shift_of_all_cells_V": {"mean": -0.481, "standard_error": 0.098, "cells": 127, "mean_from_the_stack_with_no_layer": -0.208}, "r2SCAN": {"vacuum_step_hafnia_less_silica_eV": -0.052, "slab_gap_eV": 3.796, "highest_filled_state_shares": {"Si": 0.0, "O": 0.94, "Hf": 0.06, "Pr": 0.0, "P": 0.0}, "lowest_empty_state_shares": {"Si": 0.01, "O": 0.46, "Hf": 0.53, "Pr": 0.0, "P": 0.0}, "threshold_shift_V": -1.553, "largest_force_left_eV_per_angstrom": 0.077, "dopants": {"P": {"effective_coordination_number": 3.94, "oxygen_bond_angstrom": 1.542, "share_of_its_oxygens_on_Si": 0.12, "share_of_its_oxygens_on_Hf": 0.62}, "Pr": {"effective_coordination_number": 4.1, "oxygen_bond_angstrom": 2.331, "share_of_its_oxygens_on_Si": 0.22, "share_of_its_oxygens_on_Hf": 0.11}}, "Si_O_Si_bridges": 46, "oxygens_on_one_Si": 4, "O_O_bonds": 0}, "structure_from_the_learned_potentials": {"cell_angstrom": [10.5, 10.5, 30.0], "elements": "Si Si O O Si O O Si O Si Si Si O O O O Si Si O O O O Si O O O O O Si O Si O O O O O Si O Si O Si O O O O O O O O O Si O Si Si Si Si O Si O O O O O Si Si O O O O O O Si O Hf O Hf O O O O O O O O O Hf O Hf Hf O O O O O O Hf Hf O Hf Hf O O O O O O Hf Hf O Hf Hf Hf O O Hf O Hf O O Hf O Hf O O Hf Hf O Hf O O O O O O Hf O O O O Hf O Hf O O Pr O O P P O O Pr O O O O O O O O P O P O O O P P O O", "tags": "01100001000110100010110101011010010101101011100000010111000111101101010122212111112121121221121211112112222111212221222222221211222111221122111111111111111111111111111111", "positions_angstrom": [[4.136, 7.156, 6.209], [7.266, 9.943, 12.19], [7.791, 2.223, 10.723], [8.192, 3.64, 8.527], [0.783, 10.255, 5.861], [3.46, 0.611, 8.893], [5.888, 6.121, 8.428], [4.151, 6.189, 11.396], [10.328, 5.417, 7.806], [1.398, 2.364, 6.355], [1.23, 7.497, 5.78], [6.995, 7.024, 12.351], [8.726, 9.625, 11.471], [1.045, 3.868, 5.931], [2.862, 2.656, 10.258], [9.166, 0.664, 8.726], [3.33, 0.616, 7.286], [4.938, 7.411, 8.824], [5.425, 6.45, 12.426], [4.761, 0.127, 6.746], [0.077, 7.819, 11.637], [8.02, 6.008, 13.104], [5.347, 4.935, 7.406], [3.261, 0.27, 11.544], [4.253, 4.158, 8.315], [6.797, 8.555, 12.922], [7.31, 9.97, 6.962], [1.158, 6.27, 9.861], [9.201, 8.17, 10.791], [4.71, 5.647, 6.09], [8.67, 3.39, 10.036], [0.608, 2.029, 7.736], [0.932, 1.259, 5.226], [1.093, 0.655, 10.007], [3.703, 7.352, 7.768], [4.305, 4.704, 10.835], [5.804, 9.42, 7.03], [5.405, 2.408, 9.691], [9.106, 4.895, 12.48], [8.168, 1.87, 6.58], [0.01, 1.494, 9.132], [9.794, 10.191, 6.457], [4.445, 0.617, 13.757], [6.316, 0.105, 11.026], [2.623, 6.44, 12.054], [0.265, 6.257, 5.337], [1.03, 7.616, 7.41], [5.348, 8.243, 5.962], [2.071, 10.156, 6.879], [5.714, 8.797, 8.534], [7.937, 3.423, 6.954], [10.166, 2.78, 10.043], [8.584, 0.428, 7.204], [2.658, 1.033, 10.224], [4.179, 3.487, 9.774], [1.028, 6.477, 11.475], [6.418, 3.913, 6.777], [10.377, 4.962, 6.244], [2.784, 7.264, 5.352], [4.345, 7.353, 10.304], [0.181, 5.408, 12.34], [8.613, 4.727, 10.915], [7.136, 0.585, 13.412], [0.256, 6.779, 8.575], [6.28, 1.738, 10.853], [7.795, 7.315, 10.949], [2.973, 2.084, 6.656], [9.639, 7.814, 9.243], [0.846, 8.879, 5.01], [9.094, 3.526, 13.252], [8.918, 4.305, 5.999], [5.778, 1.543, 13.575], [3.548, 0.329, 24.926], [10.168, 7.326, 23.463], [6.034, 2.077, 23.162], [0.553, 5.668, 20.711], [6.032, 5.576, 23.17], [6.026, 5.398, 19.884], [4.454, 8.89, 19.024], [4.544, 3.707, 21.305], [5.96, 1.011, 18.784], [1.107, 1.75, 19.703], [0.783, 9.075, 23.17], [7.266, 2.918, 20.739], [0.78, 5.578, 23.176], [5.88, 5.389, 17.855], [0.029, 5.925, 18.74], [2.255, 2.078, 24.554], [5.696, 2.806, 19.575], [8.796, 3.826, 24.931], [8.757, 2.082, 22.967], [4.328, 4.096, 18.527], [9.346, 2.763, 18.845], [3.51, 2.084, 22.97], [6.736, 3.544, 17.85], [10.168, 3.827, 23.459], [2.576, 2.265, 21.103], [8.102, 5.761, 17.722], [8.668, 3.425, 17.225], [9.059, 2.118, 20.7], [6.033, 9.076, 23.167], [7.903, 0.226, 20.384], [10.169, 3.854, 21.37], [3.508, 9.075, 22.974], [3.546, 3.826, 24.929], [8.754, 5.576, 22.974], [2.254, 5.576, 24.559], [3.079, 9.197, 20.876], [1.625, 1.03, 17.478], [6.174, 9.931, 19.873], [2.254, 9.075, 24.558], [9.28, 9.217, 20.523], [8.797, 0.329, 24.921], [8.795, 7.327, 24.933], [7.503, 9.075, 24.555], [10.087, 0.356, 21.42], [10.171, 0.327, 23.454], [6.355, 3.825, 24.98], [3.505, 5.576, 22.972], [7.505, 2.078, 24.551], [3.545, 7.326, 24.927], [4.921, 0.327, 23.456], [6.358, 0.329, 24.98], [1.105, 3.825, 24.986], [3.828, 5.58, 20.523], [7.503, 5.575, 24.557], [3.921, 4.364, 14.019], [2.848, 2.721, 17.806], [1.108, 0.328, 24.981], [1.105, 7.329, 24.99], [6.355, 7.327, 24.983], [10.144, 10.368, 18.822], [4.87, 10.36, 21.239], [2.328, 0.342, 21.549], [4.917, 3.826, 23.455], [8.757, 9.073, 22.972], [2.134, 4.367, 20.543], [10.205, 7.472, 21.349], [0.783, 2.078, 23.167], [4.918, 7.324, 23.457], [5.01, 7.124, 21.39], [7.051, 6.37, 21.254], [7.347, 8.217, 20.644], [3.662, 1.932, 19.51], [10.233, 1.862, 14.244], [8.934, 1.993, 15.971], [5.296, 4.957, 15.899], [4.431, 7.835, 17.886], [1.048, 0.444, 18.809], [9.04, 7.943, 18.718], [1.603, 5.868, 15.455], [3.446, 6.858, 14.667], [5.846, 2.728, 14.705], [3.261, 8.971, 13.377], [3.88, 2.832, 16.101], [3.964, 6.484, 18.51], [2.332, 7.025, 20.747], [8.633, 5.825, 20.128], [5.618, 2.348, 12.197], [3.614, 8.161, 16.655], [4.68, 3.735, 15.147], [5.893, 7.496, 17.492], [3.129, 10.455, 13.123], [1.886, 0.611, 13.625], [1.97, 9.791, 19.261], [9.974, 4.702, 16.218], [9.063, 6.434, 18.737], [0.975, 4.562, 15.978], [1.233, 3.395, 15.027], [1.64, 4.209, 17.352]]}, "structure_after_r2SCAN": {"cell_angstrom": [10.5, 10.5, 30.0], "elements": "Si Si O O Si O O Si O Si Si Si O O O O Si Si O O O O Si O O O O O Si O Si O O O O O Si O Si O Si O O O O O O O O O Si O Si Si Si Si O Si O O O O O Si Si O O O O O O Si O Hf O Hf O O O O O O O O O Hf O Hf Hf O O O O O O Hf Hf O Hf Hf O O O O O O Hf Hf O Hf Hf Hf O O Hf O Hf O O Hf O Hf O O Hf Hf O Hf O O O O O O Hf O O O O Hf O Hf O O Pr O O P P O O Pr O O O O O O O O P O P O O O P P O O", "tags": "01100001000110100010110101011010010101101011100000010111000111101101010122212111112121121221121211112112222111212221222222221211222111221122111111111111111111111111111111", "positions_angstrom": [[4.136, 7.156, 6.209], [7.272, 9.947, 12.193], [7.793, 2.201, 10.687], [8.192, 3.64, 8.527], [0.783, 10.255, 5.861], [3.46, 0.611, 8.893], [5.888, 6.121, 8.428], [4.152, 6.193, 11.403], [10.328, 5.417, 7.806], [1.398, 2.364, 6.355], [1.23, 7.497, 5.78], [7.018, 7.021, 12.348], [8.714, 9.618, 11.44], [1.045, 3.868, 5.931], [2.853, 2.671, 10.237], [9.166, 0.664, 8.726], [3.33, 0.616, 7.286], [4.938, 7.411, 8.824], [5.434, 6.473, 12.424], [4.761, 0.127, 6.746], [0.078, 7.83, 11.62], [8.036, 6.0, 13.098], [5.347, 4.935, 7.406], [3.302, 0.314, 11.536], [4.253, 4.158, 8.315], [6.824, 8.549, 12.919], [7.31, 9.97, 6.962], [1.17, 6.287, 9.851], [9.197, 8.168, 10.782], [4.71, 5.647, 6.09], [8.67, 3.386, 10.039], [0.608, 2.029, 7.736], [0.932, 1.259, 5.226], [1.1, 0.656, 10.006], [3.703, 7.352, 7.768], [4.321, 4.71, 10.834], [5.804, 9.42, 7.03], [5.399, 2.404, 9.692], [9.119, 4.878, 12.476], [8.168, 1.87, 6.58], [0.012, 1.493, 9.137], [9.794, 10.191, 6.457], [4.45, 0.708, 13.77], [6.314, 0.098, 11.023], [2.633, 6.457, 12.038], [0.265, 6.257, 5.337], [1.03, 7.616, 7.41], [5.348, 8.243, 5.962], [2.071, 10.156, 6.879], [5.714, 8.797, 8.534], [7.937, 3.423, 6.954], [10.171, 2.785, 10.033], [8.584, 0.428, 7.204], [2.666, 1.046, 10.225], [4.185, 3.492, 9.781], [1.039, 6.491, 11.474], [6.418, 3.913, 6.777], [10.377, 4.962, 6.244], [2.784, 7.264, 5.352], [4.358, 7.35, 10.303], [0.181, 5.413, 12.305], [8.604, 4.722, 10.91], [7.134, 0.586, 13.4], [0.256, 6.779, 8.575], [6.282, 1.73, 10.853], [7.796, 7.303, 10.933], [2.973, 2.084, 6.656], [9.633, 7.806, 9.228], [0.846, 8.879, 5.01], [9.136, 3.496, 13.215], [8.918, 4.305, 5.999], [5.82, 1.589, 13.584], [4.044, 0.464, 24.871], [10.664, 7.462, 23.408], [6.53, 2.213, 23.108], [1.028, 5.789, 20.638], [6.528, 5.712, 23.115], [6.5, 5.534, 19.813], [4.972, 9.035, 18.916], [5.012, 3.873, 21.264], [6.46, 1.147, 18.745], [1.671, 1.909, 19.546], [1.279, 9.21, 23.115], [7.705, 3.033, 20.701], [1.276, 5.713, 23.121], [6.314, 5.533, 17.788], [0.481, 6.04, 18.665], [2.751, 2.213, 24.5], [6.147, 2.937, 19.516], [9.293, 3.961, 24.876], [9.253, 2.218, 22.912], [4.743, 4.269, 18.52], [9.821, 2.915, 18.843], [4.006, 2.22, 22.916], [7.14, 3.676, 17.782], [10.664, 3.962, 23.404], [3.04, 2.387, 21.091], [8.54, 5.882, 17.707], [9.08, 3.549, 17.238], [9.488, 2.238, 20.676], [6.529, 9.211, 23.112], [8.405, 0.347, 20.322], [10.686, 3.97, 21.317], [4.005, 9.21, 22.919], [4.042, 3.962, 24.874], [9.251, 5.711, 22.919], [2.75, 5.711, 24.504], [3.577, 9.329, 20.828], [2.135, 1.139, 17.371], [6.664, 10.063, 19.812], [2.75, 9.211, 24.503], [9.781, 9.346, 20.455], [9.293, 0.465, 24.866], [9.291, 7.462, 24.878], [7.999, 9.211, 24.5], [10.594, 0.495, 21.35], [10.667, 0.463, 23.399], [6.851, 3.961, 24.925], [4.001, 5.711, 22.918], [8.001, 2.213, 24.496], [4.041, 7.461, 24.872], [5.417, 0.463, 23.401], [6.854, 0.464, 24.925], [1.601, 3.961, 24.931], [4.307, 5.7, 20.435], [7.999, 5.711, 24.502], [4.116, 4.498, 14.072], [3.135, 2.957, 17.969], [1.604, 0.463, 24.926], [1.601, 7.464, 24.935], [6.851, 7.463, 24.928], [10.668, 10.493, 18.745], [5.366, 10.489, 21.176], [2.806, 0.464, 21.492], [5.413, 3.962, 23.4], [9.253, 9.208, 22.917], [2.606, 4.46, 20.316], [10.708, 7.614, 21.28], [1.279, 2.214, 23.112], [5.414, 7.46, 23.402], [5.488, 7.264, 21.322], [7.513, 6.511, 21.193], [7.834, 8.345, 20.585], [4.172, 2.069, 19.532], [10.515, 2.009, 14.259], [9.302, 2.068, 16.049], [5.597, 5.061, 15.872], [4.928, 7.984, 17.783], [1.572, 0.555, 18.697], [9.514, 8.069, 18.657], [1.853, 6.043, 15.369], [3.738, 6.962, 14.662], [5.974, 2.782, 14.682], [3.389, 9.003, 13.332], [4.106, 2.996, 16.185], [4.443, 6.653, 18.426], [2.812, 7.127, 20.682], [9.116, 5.962, 20.094], [5.642, 2.367, 12.187], [4.1, 8.3, 16.555], [4.885, 3.85, 15.188], [6.374, 7.621, 17.37], [3.195, 10.482, 13.116], [1.916, 0.583, 13.596], [2.493, 9.922, 19.19], [10.259, 4.814, 16.074], [9.523, 6.56, 18.694], [1.265, 4.705, 15.842], [1.52, 3.589, 14.832], [1.917, 4.329, 17.203]]}, "notes_on_the_results": {"known_limit": "Where our DFT code holds a lanthanide's 4f shell in the core, it uses pslibrary's PAW files with an added f projector. That projector was set by agreement with VASP, so a repeat in VASP isn't wholly independent. "}, "run_times": ["melt and quench of 2 cells with the learned potential PET-MAD, 64 runs (170 atoms): 2,153 to 7,219 s each on 4 vCPUs (AMD EPYC, Intel Xeon).", "r²SCAN relaxation in our DFT code, 128 runs (170 atoms): 154 to 1,458 s each on 16 vCPUs (AMD EPYC, Intel Xeon).", "HSE06 single point in our DFT code, 4 runs (170 atoms): 589 to 889 s each on 16 vCPUs (AMD EPYC, Intel Xeon)."]}